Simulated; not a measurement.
{"formula": "Mg2Ag5Au5", "space_group": "C2/m", "property": "electric field gradients and quadrupole couplings", "method": {"name": "r²SCAN", "program": "dft", "known_error": "In our tests on 74 crystals, 83 quadrupole couplings of various elements lay typically 10% from the measured ones, and within 25% four times in five, though small ones can be far off."}, "notes": ["The gradients are for atoms at rest. Vzz is the tensor's principal value of largest size. A coupling is the size of eQVzz/h, for the isotope's tabulated quadrupole moment Q (Stone, IAEA, INDC(NDS)-0833, 2021). A site's number counts its element's sites in the structure's order. The gradients are calculated with harder PAW data than usual, which can change the gradients at elements other than Au by about a tenth.", "Spin–orbit coupling is left out, which can move the gradients at and beside Au. In our tests it moved some heavy elements' by next to nothing, and Bi's in Bi₂Se₃ by over half."], "caution": "Some of these results are doubtful; see the notes after them.", "structure": {"cell": {"a": 12.353, "b": 4.137, "c": 9.188, "beta": 117.03}, "sites": [["Mg", "4i", 0.1565, 0, 0.4987], ["Ag", "2a", 0, 0, 0], ["Ag", "4i", 0.0849, 0, 0.7565], ["Ag", "4i", 0.2511, 0, 0.2468], ["Au", "2d", 0, 0.5, 0.5], ["Au", "4i", 0.3376, 0, -0.0001], ["Au", "4i", 0.404, 0, 0.7317]], "relaxed_in": "r²SCAN", "starting_structure": "a calculated one from the Alexandria database"}, "values": {"sites": {"Mg": {"Vzz_1e21_V_per_m2": 0.45, "asymmetry": 0.18, "isotope": "25Mg", "quadrupole_coupling_size_MHz": 2.16, "highest_NQR_line_MHz": 0.643}, "Ag1": {"Vzz_1e21_V_per_m2": 2.45, "asymmetry": 0.13}, "Ag2": {"Vzz_1e21_V_per_m2": 3.31, "asymmetry": 0.62}, "Ag3": {"Vzz_1e21_V_per_m2": 1.93, "asymmetry": 0.65}}}, "ground_state": {"method": "r²SCAN", "program": "dft", "energy_above_hull_meV_per_atom": 46, "magnetic_order": "none"}, "notes_on_the_results": {"notes": ["At Au1, a coarser mesh of k-points changes the gradient by 6%.", "At Au2, a coarser mesh of k-points changes the gradient by 22%.", "By Löwdin's projections, Au1's d orbitals hold 9.80 electrons, and dxy + dx²−y² − (dxz + dyz)/2 − dz² is +0.01, with z along the axis of Vzz; Au2's d orbitals hold 9.81 electrons, and dxy + dx²−y² − (dxz + dyz)/2 − dz² is 0.00, with z along the axis of Vzz; Au3's d orbitals hold 9.80 electrons, and dxy + dx²−y² − (dxz + dyz)/2 − dz² is +0.01, with z along the axis of Vzz. These counts move charge from anions to cations, so they compare only between sites with like neighbours, and to about 0.03 electron. A positive imbalance makes Vzz more positive, but uneven p orbitals, which aren't counted, often outweigh it.", "At Mg, Ag1, Ag2 and Ag3, a coarser mesh of k-points may change the gradient by up to a quarter, or by 0.04 × 10²¹ V/m² where it is small.", "Where the asymmetry is near 1, Vzz's sign and axis say little."]}, "run_times": {"this_property": ["r²SCAN single point with electric field gradients, 2 runs (12 atoms, 800 eV cutoff): 59 s (432 k-points) and 2.0 min (972 k-points) on 16 vCPUs (Intel Xeon).", "r²SCAN single point (12 atoms, 432 k-points): 39 s on 16 vCPUs (Intel Xeon).", "Together these used 58 vCPU-minutes."]}}